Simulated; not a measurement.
{"formula": "La2MnScS6", "space_group": "P2_1/c", "property": "dielectric response", "method": {"name": "PBEsol+U (U = 3.9 eV on Mn) perturbation theory, at 0 K", "program": "dft", "known_error": "In our tests of PBEsol on magnetic insulators, nearly all with a U, the electronic permittivity was typically 17% above the measured one (17 crystals, whose mean errors ran from 5 to 40%), and the static one typically 15% off, mostly too high, and at worst by about 43% (19, many measured at room temperature)."}, "notes": ["The remaining notes are on the crystal's structure and ground state.", "r²SCAN can choose the wrong magnetic order, or give one to a crystal that really has none."], "caution": "The crystal's structure or ground state is in some doubt; see the notes after the results.", "values": {"static_permittivity": null, "electronic_permittivity": null, "ionic_permittivity": null, "refractive_index": null, "principal_refractive_indices": null, "birefringence": null, "reflectance_below_the_gap": null, "electronic_polarisability_Å3_per_formula_unit": null, "static_permittivity_tensor": null, "electronic_permittivity_tensor": null, "born_charges_e": null, "infrared_active_frequencies_cm-1": null, "permittivity_that_each_adds": null, "other_optical_frequencies_cm-1": null, "highest_polar_longitudinal_frequency_cm-1": null}, "structure": {"cell": {"a": 6.485, "b": 7.255, "c": 11.347, "beta": 124.62}, "sites": [["La", "4e", 0.2132, 0.1002, 0.7482], ["Mn", "2a", 0, 0, 0], ["Sc", "2d", 0.5, 0, 0.5], ["S", "4e", 0.1282, 0.1833, 0.4455], ["S", "4e", 0.2601, 0.68, 0.4502], ["S", "4e", 0.3486, 0.0219, 0.2393]], "relaxed_in": "r²SCAN", "starting_structure": "a calculated one from the Alexandria database"}, "ground_state": {"method": "r²SCAN", "program": "dft", "energy_above_hull_meV_per_atom": 28, "magnetic_order": "antiferromagnetic"}, "notes_on_the_results": {"notes": ["No permittivity is given. In r²SCAN the gap is under 0.3 eV, so the crystal was relaxed again in PBEsol+U, with a U of 3.9 eV on Mn. These results are for that crystal, and the structure that is given is the one from which it began. The new cell is 2.8% smaller, and its gap on the k-mesh is 0.06 eV. In PBEsol+U the crystal has no gap, so it screens a steady field completely.", "The remaining notes are on the crystal's structure and ground state.", "Calculated moments can open a gap as narrow as this crystal's in one that is really a metal, as r²SCAN's do in TaSe₂, though a real gap may also be wider."]}, "run_times": {"this_property": ["r²SCAN+U single point, 4 runs (40 atoms, spin-polarised): from 22 s (18 k-points) to 81 s (4×4×4 k-mesh) on 16 vCPUs (Intel Xeon), summing to 3.3 min.", "r²SCAN+U search for the lowest filling of the orbitals (40 atoms, 4 k-points, spin-polarised, light settings): 32 s on 16 vCPUs (Intel Xeon).", "r²SCAN+U relaxation (40 atoms, 3×3×3 k-mesh, spin-polarised, 6 steps): 78 s on 16 vCPUs (Intel Xeon).", "PBEsol+U single point, 4 runs (40 atoms, spin-polarised): from 13 s (18 k-points) to 78 s (120 k-points) on 16 vCPUs (Intel Xeon), summing to 2.6 min.", "PBEsol+U search for the lowest filling of the orbitals (40 atoms, 4 k-points, spin-polarised, light settings): 80 s on 4 vCPUs (Intel Xeon).", "PBEsol+U relaxation (40 atoms, 48 k-points, spin-polarised, 6 steps): 42 s on 16 vCPUs (AMD EPYC).", "PBEsol+U single point with band energies, 3 runs (40 atoms, 120 k-points, spin-polarised): from 61 s (bands at 46 k-points) to 5.5 min (bands at 190 k-points) on 16 vCPUs, summing to 8.3 min.", "Together these used 4.5 vCPU-hours."]}}